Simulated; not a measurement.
{"fragment": "Ru(cyclo[CCH2CH2CHCHCH2CH2CH])(CO)3", "formula": "RuC11H11O3", "face": "Ru(0001)", "about": "Part of a network of reactions for the thermal atomic layer deposition of Ru on itself. The slab was cut from the crystal at rev-vdW-DF2's lattice (a = 2.711, c = 4.276 Å), and is 6.4 Å thick, with its lowest 50% of atoms held. In rev-vdW-DF2's tests of this slab with Cl, CO and an adatom, a finer k-mesh than the energies' moved an energy of adsorption by up to 0.01 eV (0.5%), a wider cell (where the site was the same) by 0.01 eV (0.6%), and more held layers by 0.07 eV (3.3%), where the percentages are of those energies' mean size.", "method": "Plane-wave PAW DFT. rev-vdW-DF2 made the structures and vibrations, from starts that learned potentials proposed, and r²SCAN+rVV10, optB88-vdW and RPBE are single points on those structures. optB88-vdW is close kin to rev-vdW-DF2, so their agreement shows little, and RPBE has no dispersion, so it binds large fragments too weakly. A star marks what is adsorbed. Each fragment is alone in its cell on a clean face, where a film that grows is crowded and rough. Energies are electronic, with no zero-point energy unless they say so. The slab is Ru100, with its lowest 50 atoms held, in a cell of 1.59 nm² by 25 Å, with a dipole correction. Its k-mesh is 2×2 shifted for structures and 3×3 shifted for energies, which are extrapolated from a Gaussian smearing of 0.2 eV. Each energy had a search for lower electronic states. rev-vdW-DF2's also tested for a magnet, and the other methods have spin only where it found one. Free molecules and solids were relaxed in rev-vdW-DF2 too, in cells and meshes of their own, and each method has one cutoff for them and the slab. Atoms count as bonded within 1.22 times the sum of their covalent radii plus 0.1 Å, and hollows of different stacking aren't told apart. Wavenumbers are with the slab held still, so by the reduced mass the stretch of a bond to one of its atoms is too low, by up to about half where that atom is much the lighter.", "search": "The learned potential PET-MAD relaxed 112 starts, which were made by docking it at random sites. It then tried 96 changes to the lowest. Another learned potential relaxed 144 more starts. DFT relaxed 4 of the proposed structures.", "known_errors": ["Against 9 binding energies of H, O and small molecules on Ru, Rh and Ir, derived from measurements, the mean absolute error was 0.33 eV (29% of the mean size) in rev-vdW-DF2, 0.49 (43%) in r²SCAN+rVV10, 0.33 (29%) in optB88-vdW and 0.29 (25%) in RPBE. In rev-vdW-DF2, all of them were too strong. RPBE's error is mostly that of NH₃ and two alkanes, which it binds too weakly or not at all. In rev-vdW-DF2, 7 differences between them of over 0.2 eV (0.61 on average) were 25% off, and 100% had the right sign. So rev-vdW-DF2 missed our pass mark (0.2 eV and 25%, with differences under 50% off and 85% right in sign). Trends between faces are barely tested. No measured case had a halogen, a precursor or a large ligand, or was on Mo or a compound.", "In all 26 whole reactions that were checked against tabulated enthalpies (of metal halides, carbonyls and RuO₄), all four methods put the way from the gaseous precursor to the film too far uphill, by a mean 1.6 to 1.9 eV a molecule (47% to 57% of the mean size). Their spread doesn't show this error, and how it's shared among the steps is unknown.", "A random 75 early fragments were searched again, about three times as hard and from another seed. In rev-vdW-DF2 that found a state over 0.1 eV lower (3% of a mean formation energy) in 6 of them, by at most 0.8 eV. The larger ones among them had had about 50 to 65 starts on PET-MAD, where later ones have 112."], "first_starts_that_became_something_else_on_PET-MAD": {"Ru(cyclo[CCH2CH2CHCHCH2CH2CH])(CO)2* + CO*": 49, "Ru(CO)3* + cyclo[CCH2CH2CHCHCH2CH2CH]*": 2, "Ru(cyclo[C(CHCH2CH2CH)C(O)CHCH2CH2])(CO)2*": 1, "Ru(cyclo[CCH2CH2CHCHCH2CH2CH])(OCCO)(CO)*": 1}, "formation_energy_eV": {"reaction": "Ru(solid) + 11 CH4(g) + 3 H2O(g) → Ru(cyclo[CCH2CH2CHCHCH2CH2CH])(CO)3* + 19.5 H2(g)", "rev-vdW-DF2": 10.03, "r²SCAN+rVV10": 11.16, "optB88-vdW": 10.0, "RPBE": 14.71, "range": "4.71 eV, 41% of their mean size (1.16 eV without RPBE)", "signs": "agree"}, "in_rev-vdW-DF2": {"bonded": "Ru to 3 Ru; C to 1 Ru (×2); C to 2 Ru (×3); H to 1 Ru (×3); C to 3 Ru", "bonds_to_the_slab_Å": {"Ru1–Ru(s)": [2.64, 2.72, 2.75], "C2–Ru(s)": [2.12], "C3–Ru(s)": [2.26, 2.35], "H4–Ru(s)": [1.81], "C11–Ru(s)": [2.16, 2.35], "H12–Ru(s)": [1.91], "C13–Ru(s)": [2.17, 2.4], "H14–Ru(s)": [1.9], "C23–Ru(s)": [2.05, 2.08, 2.11], "C25–Ru(s)": [2.12]}, "own_bonds_Å": {"Ru1–C2": 2.14, "C2–C3": 1.47, "C3–H4": 1.17, "C3–C5": 1.54, "C5–C8": 1.53, "C8–C11": 1.51, "C11–H12": 1.16, "C11–C13": 1.46, "C13–H14": 1.16, "C13–C15": 1.53, "C2–C18": 1.53, "C15–C18": 1.56, "Ru1–C21": 1.92, "C21–O22": 1.15, "Ru1–O24": 2.29, "C23–O24": 1.25, "Ru1–C25": 1.94, "C25–O26": 1.2}, "bader_charge_e": -1.21, "bader_charges_e": {"Ru1": 0.65, "C2": -0.24, "C3": -0.19, "C5": 0.05, "C8": 0.05, "C11": -0.19, "C13": -0.19, "C15": 0.04, "C18": 0.03, "C21": 0.93, "O22": -1.1, "C23": 0.4, "O24": -1.07, "C25": 0.69, "O26": -1.12}, "work_function_eV": {"clean": 5.29, "with_it": 4.89}, "d_band_centre_of_the_bonded_atoms_when_clean_eV": -1.46, "largest_move_of_a_slab_atom_Å": 0.37, "wavenumbers_cm-1": "35 50 65 97 99 117 118 142 150 168 186 194 217 238 252 261 280 321 336 340 340 371 383 400 413 425 446 454 466 490 511 529 642 683 756 777 802 821 847 912 941 957 988 1006 1014 1054 1128 1134 1166 1186 1204 1205 1248 1273 1284 1303 1316 1343 1372 1397 1411 1416 1419 1443 1511 1689 1972 2142 2247 2280 2843 2906 2911 2921 2940 2951 2968 2990", "poses_and_their_eV_above_it_on_the_structures_mesh": [["Ru to 3 Ru; C to 1 Ru (×2); C to 2 Ru (×3); H to 1 Ru (×3); C to 3 Ru", 0.0], ["Ru to 3 Ru; C to 2 Ru (×4); H to 1 Ru (×3); C to 3 Ru (×2); O to 1 Ru (×2)", 0.09], ["Ru to 3 Ru; C to 1 Ru (×3); C to 2 Ru (×2); H to 1 Ru (×2); C to 3 Ru; O to 1 Ru", 0.09], ["Ru to 3 Ru; C to 2 Ru (×5); H to 1 Ru (×3); O to 1 Ru (×2); C to 1 Ru", 0.15]], "structure_Å": "Ru1 0.00 0.00 2.23; C2 -2.04 -0.61 2.10; C3 -3.12 0.39 2.00; H4 -2.64 1.44 1.79; C5 -4.00 0.69 3.23; H6 -3.63 0.11 4.08; H7 -3.88 1.75 3.51; C8 -5.48 0.39 2.97; H9 -5.98 1.28 2.54; H10 -6.01 0.17 3.91; C11 -5.65 -0.76 1.99; H12 -6.78 -1.01 1.91; C13 -4.84 -1.97 2.01; H14 -5.54 -2.90 1.90; C15 -3.82 -2.33 3.09; H16 -3.78 -3.43 3.15; H17 -4.24 -1.99 4.05; C18 -2.34 -1.83 2.97; H19 -1.72 -2.67 2.62; H20 -1.99 -1.63 3.99; C21 -0.02 0.25 4.14; O22 -0.07 0.46 5.27; C23 1.23 -2.28 1.38; O24 0.90 -2.08 2.57; C25 -0.35 1.91 2.13; O26 -0.61 2.91 2.72; Ru(s) 1.22 -0.72 0.00; Ru(s) -0.11 1.62 0.05; Ru(s) -1.50 -0.78 0.06; Ru(s) -4.23 -0.70 0.36; Ru(s) -2.87 1.60 0.00; Ru(s) -6.92 -0.74 0.02; Ru(s) -5.52 -3.11 0.02; Ru(s) 2.61 -3.09 0.11; Ru(s) -0.16 -3.13 0.04"}, "notes_on_the_results": {"doubts": ["It has a ligand that touches its Ru only by another atom than the usual C, which is 2.72 Å away.", "It has a ring that lies on the slab, and holds its Ru by only one carbon, so it's well on the way to splitting."]}, "run_times": ["a search for a fragment's poses with the learned potential PET-MAD (126 atoms): 1,737 s on 16 vCPUs (Intel Xeon).", "relaxations with a learned potential, and not DFT (126 atoms): 28 s on one shared H100.", "rev-vdW-DF2 relaxation of a slab, 5 runs (100 to 126 atoms): 82 to 1,435 s each on 16 vCPUs (AMD EPYC, Intel Xeon).", "rev-vdW-DF2 single point on a slab, with a search for lower electronic states, 3 runs (100 to 126 atoms): 47 to 953 s each on 16 vCPUs (AMD EPYC).", "r²SCAN+rVV10 single point on a slab, with a search for lower electronic states, 2 runs (100 to 126 atoms): 266 to 1,212 s each on 16 vCPUs (AMD EPYC, Intel Xeon).", "optB88-vdW single point on a slab, with a search for lower electronic states, 2 runs (100 to 126 atoms): 78 to 334 s each on 16 vCPUs (AMD EPYC, Intel Xeon).", "RPBE single point on a slab, with a search for lower electronic states, 2 runs (100 to 126 atoms): 54 to 154 s each on 16 vCPUs (AMD EPYC).", "a run of the DFT code that needed more memory (126 atoms): 835 s on 16 vCPUs (AMD EPYC).", "rev-vdW-DF2 single point on a slab, with a search for lower electronic states (126 atoms): 454 s on 32 vCPUs (AMD EPYC).", "rev-vdW-DF2 force constants of an adsorbate by finite differences in the DFT code, 5 runs (126 atoms): 1,100 to 3,289 s each on 16 vCPUs (AMD EPYC, Intel Xeon)."]}